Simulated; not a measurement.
{"formula": "Ca5In6", "space_group": "Immm", "property": "relaxed structure and formation energy", "method": {"name": "r²SCAN", "program": "dft", "known_error": "On alloys and other crystals with few anions or none in our tests, it missed measured formation enthalpies by 0.05 eV per atom and volumes by 1.5% on average. Its competing phases and elements may have used any of our builds. Put on one zero, their energies agreed within 0.13 meV per atom in nine of ten, but about one magnetic run in fifty ended in another state."}, "notes": ["A learned potential took the relaxation's first steps, and DFT finished it. No distortion of lower symmetry was looked for, except any that an order of spins or orbitals brings, so the crystal may be unstable against one.", "The hull is built from a list of measured and predicted phases of these elements, in the same method. Most of those were relaxed by a learned potential and then loosely by DFT, which in a few left the potential's cell as it was.", "The states at the Fermi level are averaged over about 0.1 eV.", "A label such as Ca1 counts that element's sites, in the structure's order.", "The formation energy is relative to fcc Ca and tetragonal In.", "Our list of phases has no other structure of this formula, so none was compared."], "structure": {"cell": {"a": 5.363, "b": 7.478, "c": 15.726}, "sites": [["Ca", "2a", 0, 0, 0], ["Ca", "4i", 0, 0, 0.3105], ["Ca", "4j", 0.5, 0, 0.1576], ["In", "4h", 0, 0.1991, 0.5], ["In", "8l", 0, 0.2916, 0.1469]], "relaxed_in": "r²SCAN", "before_relaxation": {"source": "a calculated one from the Alexandria database", "space_group": "Immm", "cell": {"a": 5.367, "b": 7.588, "c": 15.733}, "sites": [["Ca", "2a", 0, 0, 0], ["Ca", "4i", 0, 0, 0.3114], ["Ca", "4j", 0.5, 0, 0.158], ["In", "4h", 0, 0.2005, 0.5], ["In", "8l", 0, 0.29, 0.1473]]}}, "values": {"formation_energy_eV_per_atom": -0.48, "energy_above_hull_meV_per_atom": 108, "cohesive_energy_eV_per_atom": 2.74, "band_gap_eV": 0.0, "states_at_fermi_level_per_eV_per_atom": 0.42, "unenhanced_sommerfeld_coefficient_mJ_per_K2_per_mol_of_atoms": 1.0, "density_g_per_cm3": 4.68, "volume_Å3_per_atom": 28.67, "magnetic_order": "none", "dimensions_of_bonding": 3, "is_polar": false, "nearest_neighbours_Å": {"In–In": 2.98, "Ca–In": 3.17}, "neighbours": {"Ca1": "8 In (4 at 3.18 and 4 at 3.50 Å) and 4 Ca at 3.65 Å [cuboctahedron]", "Ca2": "8 In (4 at 3.17, 2 at 3.33 and 2 at 3.37 Å) and 4 Ca (2 at 3.60 and 2 at 3.77 Å) [distorted anticuboctahedron]", "Ca3": "8 In (2 at 3.35, 2 at 3.45 and 4 at 3.46 Å) and 6 Ca (2 at 3.60, 2 at 3.65 and 2 at 3.77 Å)", "In1": "5 In (1 at 2.98 and 4 at 3.54 Å) and 6 Ca (2 at 3.33, 2 at 3.35 and 2 at 3.50 Å)", "In2": "3 In (1 at 3.12 and 2 at 3.54 Å) and 7 Ca at 3.17 to 3.46 Å"}, "lowest_mixture_of_other_formulas": [{"formula": "CaIn", "space_group": "I4/mmm", "share_of_atoms": 0.727, "formation_energy_eV_per_atom": -0.586, "structure_is_from": "the Materials Project"}, {"formula": "CaIn2", "space_group": "P6_3/mmc", "share_of_atoms": 0.273, "formation_energy_eV_per_atom": -0.594, "structure_is_from": "the Materials Project"}], "energy_above_that_mixture_meV_per_atom": 108}, "notes_on_the_results": {"notes": ["No moments survive from a start with parallel spins."]}, "run_times": {"relaxation_and_ground_state": ["The learned potential PET-MAD, first guess at the structure, which DFT may not use (11 atoms): 17 s on 4 vCPUs (AMD EPYC).", "r²SCAN single point, 3 runs (11 atoms): from 17 s (120 k-points, light settings) to 46 s (36 k-points, spin-polarised) on 4 vCPUs (Intel Xeon), summing to 96 s.", "r²SCAN single point (11 atoms, 320 k-points): 7 s on 16 vCPUs (AMD EPYC).", "r²SCAN relaxation (11 atoms, 135 k-points, 5 steps): 8 s on 16 vCPUs (AMD EPYC).", "r²SCAN single point with band energies (11 atoms, 144 k-points, bands at 136 k-points): 11 s on 16 vCPUs (AMD EPYC).", "Together these used 14 vCPU-minutes."]}}